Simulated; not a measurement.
{"compound": "Al(C8H7F3NO2)3", "formula": "C24H21AlF9N3O6", "g_per_mol": 645.4, "ligands_with_charges_guessed_from_their_bond_lengths": {"C8H7F3NO2": "Cc1nc(C=C([O-])C(F)(F)F)oc1C, bound by 1 N and 1 O"}, "crystal": "The start is a measured structure (at 293 K, Czympiel et al., 2015, doi:10.1021/ic502549m; COD 4341940). As it's used here, it's in Pbca and is made of molecules, with 8 C24H21AlF9N3O6 in a primitive cell.", "method": "Plane-wave PAW DFT in VASP 6.6.1, at 520 eV, without spin–orbit coupling. rev-vdW-DF2 relaxed the crystal, with its cell and in its starting symmetry unless a mode at Γ proved clearly unstable, and the free molecule. r²SCAN-D4, r²SCAN+rVV10 and, in all but the dearest crystals, PBE0-D4 are single points on those structures. The compound is taken to stay this crystal and to evaporate whole: melting, other crystal forms, the loss of a ligand and decomposition weren't calculated, so a value doesn't show that it can be sublimed. Each molecule is in a cube that keeps it over 9 Å from its images, with a dipole correction. The crystal's k-mesh is 1×1×1 for its energies, in a primitive cell of 16.9×17.5×18.3 Å, and repeats over at least 10.5 Å for its relaxation. PBE0's exact exchange is cut off at 7 Å in both phases. No larger or smaller molecule was tried in the vapour. Its vibrations weren't calculated, so it has no vapour pressure, and the crystal's stability is untested.", "known_errors": ["In a check against measurements, rev-vdW-DF2 met our marks for enthalpies and temperatures, but missed our mark for changes between like compounds. They're mostly halides, carbonyls, cyclopentadienyls and β-diketonates, with no amide or alkoxide. Some vibrations, single points and gases' shapes were redone after its first scores.", "On 69 measured crystals the enthalpy's mean error was 13% in rev-vdW-DF2, 13% in r²SCAN-D4, 19% in r²SCAN+rVV10 and 11% in PBE0-D4, with biases of +8%, +3%, +17% and +3%. Part of that is the measurements', as two of one compound differ by 13% on average, in the 39 that have several. In rev-vdW-DF2 the change between 92 like pairs was off by 14 kJ/mol (81% of its mean size), with the right sign in 40 of the 53 changes of 10 kJ/mol or more.", "On 29, the kelvins at which a measured pressure is reached were off by 8%, 12%, 8% and 12%, in that order of methods, and the pressures by a mean 1.0, 1.6, 1.0 and 1.7 powers of ten. For the 16 metal-organics, hypothetical packings included, log10 of the calculated pressure over the measured one averaged +1.2, +1.9, +0.1 and +2.4, and 9 M(acac)3's entropies of sublimation were 12 to 20% too high, which r²SCAN+rVV10's high enthalpies offset.", "Hypothetical packings were off by 24% in 25 enthalpies and 15% in 6 temperatures, in rev-vdW-DF2. The worst temperature, ZrBr4's, was off by -44%.", "A second DFT program, our DFT code, repeated 44 early crystals' static energies on the same structures. It differed by a mean 1.5% in r²SCAN+rVV10, but was always lower in rev-vdW-DF2: by 4 to 7% for compounds with carbon, and by up to 18% for halides.", "In small crystals, 680 eV (six tested) or finer grids (five) moved the static energies by 0.6% at most. Another 3 Å on the least vacuum and the mesh's least repeat (eleven) moved them by up to 0.3%, or 2% in SbI3. A larger cell for the vibrations moved six crystals' entropies by up to 1.6%, and their lowest optical modes by up to 7%, but in 39 whose first cell had forces of over 0.04 eV/Å it moved the entropy by up to 6%, and in 17 of those a low mode by 10 to 58%. ", "For a random 30 early molecules of over 35 atoms, a longer search of the gas's shapes, from another seed, gained at most 0.6 kJ/mol (0.3% of the static energy). "], "spin": {"net_unpaired_electrons": "0", "about": "No other spin of the crystal's own molecule was calculated."}, "sublimation": [{"change": "Al(C8H7F3NO2)3, crystal → Al(C8H7F3NO2)3, gas", "static_energy_kJ_per_mol": {"rev-vdW-DF2": 157.8, "r²SCAN-D4": 148.3, "r²SCAN+rVV10": 174.5, "PBE0-D4": 135.9, "range": "38.6 kJ/mol, 25% of their mean size"}, "enthalpy_at_298_K_kJ_per_mol_guessed_as_2RT_less": {"rev-vdW-DF2": 152.8, "r²SCAN-D4": 143.4, "r²SCAN+rVV10": 169.5, "PBE0-D4": 130.9, "range": "38.6 kJ/mol, 26% of their mean size"}}], "parts_of_the_first_static_energy_kJ_per_mol": {"parting_the_rigid_molecules_in_rev-vdW-DF2": 163.6, "their_relaxing_in_the_gas_in_rev-vdW-DF2": -5.8, "the_D4_term_of_r²SCAN-D4": 93.8, "the_D4_term_of_PBE0-D4": 146.4}, "in_rev-vdW-DF2": {"mean_bonds_Å": {"measured": {"Al–O": 1.848, "Al–N": 2.043}, "relaxed_crystal": {"Al–O": 1.878, "Al–N": 2.034}, "gas": {"Al–O": 1.875, "Al–N": 2.041}}, "crystal": {"density_g_per_cm3": 1.581, "short_contacts_between_molecules_Å": {"F···C": 2.99, "F···H": 2.45, "C···H": 2.77}, "space_group": "Pbca", "hall_symbol": "-P 2ac 2ab", "cell_Å_and_degrees": [16.86, 17.547, 18.328, 90.0, 90.0, 90.0], "fractional_sites": "Al 0.2465 0.1479 0.7028; F 0.0756 0.0064 0.8480; F 0.0426 0.1079 0.9115; F 0.1657 0.0673 0.9117; F 0.0886 0.0223 0.5481; F 0.1931 0.0379 0.4786; F 0.1676 0.9253 0.5256; F 0.3028 0.3847 0.8704; F 0.3161 0.2712 0.9201; F 0.1990 0.3100 0.8831; O 0.0527 0.2944 0.7056; O 0.3475 0.9387 0.7415; O 0.4078 0.3097 0.6282; O 0.1725 0.0944 0.7602; O 0.2171 0.0969 0.6175; O 0.2694 0.2052 0.7872; N 0.1588 0.2245 0.6788; N 0.3216 0.0621 0.7283; N 0.3333 0.2080 0.6515; C 0.0831 0.1947 0.7912; C 0.2543 0.9694 0.6467; C 0.3342 0.3152 0.7398; C 0.1012 0.2368 0.7271; C 0.3049 0.9920 0.7049; C 0.3553 0.2769 0.6745; C 0.0813 0.3189 0.6383; C 0.3957 0.9784 0.7902; C 0.4214 0.2569 0.5728; C 0.1455 0.2754 0.6210; C 0.3800 0.0541 0.7823; C 0.3764 0.1941 0.5872; C 0.1198 0.1259 0.8021; C 0.2156 0.0236 0.6064; C 0.2940 0.2751 0.7922; C 0.0406 0.3841 0.6040; C 0.4500 0.9334 0.8364; C 0.4781 0.2798 0.5153; C 0.1931 0.2758 0.5526; C 0.4165 0.1190 0.8225; C 0.3720 0.1214 0.5456; C 0.1007 0.0775 0.8682; C 0.1668 0.0016 0.5400; C 0.2780 0.3111 0.8660; H 0.0378 0.2159 0.8283; H 0.2500 0.9092 0.6338; H 0.3541 0.3734 0.7485; H 0.0606 0.3911 0.5474; H 0.0531 0.4376 0.6335; H 0.9758 0.3765 0.6047; H 0.4168 0.8978 0.8755; H 0.4889 0.9716 0.8675; H 0.4871 0.8953 0.8031; H 0.4759 0.2394 0.4697; H 0.5397 0.2818 0.5359; H 0.4634 0.3369 0.4942; H 0.1994 0.2174 0.5315; H 0.2533 0.2988 0.5601; H 0.1639 0.3109 0.5108; H 0.4303 0.1666 0.7855; H 0.4722 0.1005 0.8484; H 0.3763 0.1408 0.8651; H 0.3140 0.1141 0.5194; H 0.3817 0.0723 0.5820; H 0.4179 0.1203 0.5033"}, "gas": {"Al(C8H7F3NO2)3": {"search": "The learned potential OrbMol-v2 relaxed 24 shaken starts, with any groups turned, and no other isomer tried. DFT relaxed the shape that it has in the crystal's start, and the potential's lowest. They ended within 0.3 kJ/mol.", "ligand_atoms_at_bonding_distance": "Al has 3 N and 3 O", "dipole_D": 9.01, "structure_Å": "Al -0.172 -0.130 -0.080; F -1.159 3.306 2.914; F 0.975 3.695 3.278; F 0.091 1.770 3.860; F -2.836 2.819 -1.959; F -3.451 1.085 -3.157; F -4.770 1.850 -1.571; F 3.250 -1.410 2.828; F 3.869 0.349 1.668; F 4.704 -1.627 1.192; O 2.595 2.722 -1.299; O -3.538 -1.469 1.919; O 1.539 -3.261 -2.245; O -0.467 1.248 1.150; O -1.532 0.441 -1.225; O 1.300 -0.645 0.983; N 1.086 1.094 -1.128; N -1.543 -1.193 0.976; N 0.227 -1.762 -1.249; C 1.487 2.574 0.823; C -3.458 0.145 0.145; C 2.582 -1.983 -0.507; C 1.708 2.083 -0.488; C -2.814 -0.796 0.989; C 1.454 -2.278 -1.311; C 2.484 2.116 -2.544; C -2.659 -2.362 2.521; C 0.262 -3.392 -2.783; C 1.553 1.128 -2.451; C -1.435 -2.200 1.947; C -0.548 -2.484 -2.173; C 0.394 2.143 1.529; C -2.773 0.680 -0.912; C 2.406 -1.208 0.611; C 3.346 2.642 -3.625; C -3.208 -3.222 3.591; C 0.082 -4.421 -3.830; C 1.030 0.249 -3.534; C -0.170 -2.925 2.247; C -2.002 -2.261 -2.401; C 0.082 2.736 2.894; C -3.467 1.613 -1.889; C 3.565 -0.977 1.572; H 2.145 3.346 1.211; H -4.501 0.388 0.330; H 3.534 -2.453 -0.737; H 4.413 2.508 -3.386; H 3.173 3.717 -3.788; H 3.138 2.111 -4.563; H -2.430 -3.899 3.966; H -4.051 -3.830 3.226; H -3.575 -2.619 4.438; H -0.964 -4.443 -4.160; H 0.349 -5.423 -3.457; H 0.714 -4.214 -4.708; H -0.065 0.176 -3.469; H 1.445 -0.770 -3.487; H 1.291 0.668 -4.516; H 0.562 -2.266 2.735; H 0.296 -3.308 1.326; H -0.372 -3.779 2.908; H -2.193 -1.305 -2.909; H -2.554 -2.240 -1.449; H -2.413 -3.072 -3.018"}}}, "run_times": ["r²SCAN single point on a molecule, to choose its spin, in VASP (64 atoms): 138 s on 16 vCPUs (AMD EPYC).", "rev-vdW-DF2 relaxation of a crystal and its cell in VASP, 2 runs (512 atoms): 6,446 to 11,012 s each on 32 vCPUs (AMD EPYC, Intel Xeon).", "single points on a crystal, up to r²SCAN+rVV10, in VASP (512 atoms): 4,825 s on 32 vCPUs (Intel Xeon).", "single points on a crystal, up to PBE0, in VASP (512 atoms): 16,984 s on 32 vCPUs (Intel Xeon).", "rev-vdW-DF2 single point on a molecule in its crystal's shape, in VASP (64 atoms): 754 s on 16 vCPUs (AMD EPYC).", "a search of a molecule's shapes, with the learned potential OrbMol-v2 (64 atoms): 154 s on 8 vCPUs (AMD EPYC).", "rev-vdW-DF2 relaxation of a molecule in VASP, 2 runs (64 atoms): 1,817 to 2,455 s each on 16 vCPUs (AMD EPYC, Intel Xeon).", "single points on a molecule, up to r²SCAN+rVV10, in VASP (64 atoms): 1,974 s on 16 vCPUs (AMD EPYC).", "single points on a molecule, up to PBE0, in VASP (64 atoms): 3,757 s on 16 vCPUs (AMD EPYC)."]}